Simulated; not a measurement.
{"material": "amorphous Al₀.₅In₀.₅O₁.₂₉N₀.₁₄ on GaN", "family": "amorphous insulators on GaN and silicon carbide", "design": {"channel": "GaN", "host": "Al", "guest": "In", "share": 0.5, "nitrogen": 0.1}, "what": "one cell of amorphous Al₀.₅In₀.₅O₁.₂₉N₀.₁₄", "formula": "Al25In25N8O63", "method": "Quenched from the melt with the learned potential PET-MAD, which also gave the vibrations, and relaxed with its cell in r²SCAN (our DFT code). The gap with vibrations is from one snapshot, so its difference from the gap at rest is noisy. A gap is at Γ. It passes over one filled level for every 20 anions, and up to as many empty ones that are spread over fewer than ten atoms. The optical permittivity is from r²SCAN in VASP.", "check_against_measurements": {"summary": "Barriers for holes were compared with 18 photoemission values from three groups, mostly of simple oxides on GaN. A change of insulator within one group's values was 0.63 eV off, against 1.03 eV for predicting no change, but among the metal oxides alone it was hardly better than predicting no change. Barriers for electrons failed the same check (1.6 eV off, no better than no change), and oxynitrides, the interface's own dipole and the other properties are unchecked.", "properties": {"barrier for holes": {"bar": "missed, with an error in a change of 0.63 eV, where 0.5 was allowed and predicting no change gives 1.03", "least_change_taken_as_resolved": "0.65 eV"}}, "failed": {"barrier for electrons": "an error in a change of 1.63 eV, against a bar of 0.50 and 1.60 for predicting no change"}}, "caveats": ["By our own rule, a cell is partly crystallised if its cations' strongest Bragg peak is over half a perfect crystal's. Glassy ones have 0.15 to 0.4 of it, and some lie between.", "The hybrid's gaps of these glasses can miss those of real films by about 2 eV either way. Silica's is 9.9 eV against a measured 8.9 (Afanas'ev and Stesmans, 2000), and MgO's barriers on GaN are 2.3 eV for holes and 0.1 for electrons, against a measured 1.2 and 2.8 (Supardan and colleagues, 2019)."], "caution": "Some of these results are doubtful; see the notes after them.", "quench_ps": 14.4, "partly_crystallised": false, "density_g_cm3": 4.984, "optical_permittivity_zz": 3.783, "gap_ev": {"r2scan": 1.726, "hse06": 2.572, "dielectric_dependent_pbe0": 3.411, "dielectric_dependent_pbe0_with_vibrations": 3.308}, "cations": {"Al": {"anions_around": 4.36, "median_bond_angstrom": 1.79}, "In": {"anions_around": 4.8, "median_bond_angstrom": 2.15}}, "largest_force_left_ev_angstrom": 0.043, "structure_from_learned_potential": {"lattice_angstrom": [[11.599, 0.0, 0.0], [0.0, 11.599, 0.0], [0.0, 0.0, 11.599]], "sites_fractional": [["N", 0.2161, 0.0796, 0.9064], ["O", 0.772, 0.782, 0.2696], ["N", 0.9677, 0.981, 0.9942], ["O", 0.1134, 0.1195, 0.3811], ["N", 0.8321, 0.406, 0.9271], ["O", 0.5737, 0.9515, 0.3417], ["O", 0.4115, 0.1097, 0.7294], ["In", 0.8775, 0.6364, 0.2108], ["In", 0.0389, 0.8108, 0.9684], ["In", 0.3998, 0.0578, 0.1748], ["O", 0.9759, 0.7703, 0.134], ["N", 0.6905, 0.9008, 0.0725], ["O", 0.4408, 0.5874, 0.764], ["O", 0.6316, 0.7011, 0.6989], ["Al", 0.2563, 0.1761, 0.4079], ["O", 0.1022, 0.8863, 0.4564], ["In", 0.6467, 0.1161, 0.3609], ["Al", 0.3805, 0.243, 0.6616], ["In", 0.8979, 0.2425, 0.972], ["In", 0.6011, 0.5182, 0.3988], ["O", 0.7841, 0.0077, 0.4551], ["In", 0.1198, 0.0858, 0.0623], ["In", 0.8599, 0.6042, 0.5156], ["Al", 0.0642, 0.7424, 0.7376], ["In", 0.4337, 0.5633, 0.1634], ["In", 0.9255, 0.1221, 0.4163], ["Al", 0.2813, 0.4079, 0.4529], ["O", 0.9728, 0.3575, 0.3308], ["O", 0.2978, 0.7815, 0.3628], ["Al", 0.2217, 0.4263, 0.7891], ["Al", 0.5012, 0.7314, 0.773], ["Al", 0.1605, 0.9403, 0.5932], ["O", 0.2215, 0.8215, 0.0], ["O", 0.9321, 0.2448, 0.5456], ["In", 0.9293, 0.5326, 0.8502], ["In", 0.3304, 0.9294, 0.9144], ["Al", 0.7644, 0.4401, 0.0646], ["O", 0.143, 0.3909, 0.5172], ["O", 0.724, 0.5833, 0.0914], ["N", 0.5075, 0.6488, 0.3077], ["In", 0.2653, 0.8036, 0.1742], ["O", 0.2817, 0.1882, 0.1172], ["Al", 0.8026, 0.3623, 0.3082], ["N", 0.4522, 0.0475, 0.9953], ["O", 0.1595, 0.8533, 0.7144], ["Al", 0.6745, 0.554, 0.7035], ["O", 0.554, 0.7467, 0.9187], ["O", 0.3504, 0.0725, 0.3478], ["O", 0.6427, 0.3492, 0.0627], ["In", 0.1327, 0.1457, 0.7633], ["Al", 0.0041, 0.3586, 0.476], ["O", 0.4772, 0.3293, 0.8963], ["Al", 0.8696, 0.2198, 0.683], ["Al", 0.2794, 0.3239, 0.1835], ["O", 0.5615, 0.1612, 0.1987], ["O", 0.2569, 0.5032, 0.661], ["O", 0.5054, 0.5541, 0.0066], ["O", 0.3173, 0.2496, 0.526], ["In", 0.8594, 0.8484, 0.4144], ["O", 0.0955, 0.0722, 0.6139], ["O", 0.0735, 0.4405, 0.7638], ["Al", 0.6253, 0.3184, 0.6027], ["In", 0.4162, 0.918, 0.4239], ["O", 0.74, 0.2994, 0.7024], ["O", 0.7648, 0.7044, 0.8995], ["O", 0.6568, 0.4737, 0.5707], ["O", 0.8233, 0.5949, 0.7084], ["Al", 0.012, 0.378, 0.1754], ["Al", 0.0986, 0.4998, 0.6225], ["O", 0.6265, 0.1855, 0.5262], ["O", 0.6371, 0.3664, 0.3053], ["O", 0.4929, 0.3405, 0.6668], ["O", 0.9937, 0.5277, 0.124], ["O", 0.8317, 0.0728, 0.6801], ["In", 0.6628, 0.3139, 0.8743], ["O", 0.7162, 0.8984, 0.7947], ["O", 0.407, 0.6919, 0.5535], ["Al", 0.5615, 0.3152, 0.1824], ["O", 0.3081, 0.9612, 0.5626], ["In", 0.6275, 0.0702, 0.0306], ["O", 0.9553, 0.4698, 0.5622], ["O", 0.4228, 0.3809, 0.177], ["In", 0.6845, 0.0163, 0.6094], ["O", 0.2618, 0.3115, 0.3322], ["O", 0.2444, 0.5645, 0.4037], ["O", 0.8071, 0.7697, 0.5657], ["In", 0.8641, 0.9109, 0.1379], ["O", 0.5317, 0.9446, 0.578], ["In", 0.863, 0.004, 0.8424], ["O", 0.7967, 0.209, 0.3289], ["O", 0.9673, 0.2076, 0.802], ["Al", 0.3764, 0.6497, 0.4107], ["O", 0.4167, 0.8598, 0.7711], ["Al", 0.6432, 0.6146, 0.9575], ["O", 0.2646, 0.2823, 0.7626], ["O", 0.9302, 0.815, 0.7669], ["N", 0.0669, 0.6521, 0.8809], ["O", 0.9493, 0.9725, 0.2987], ["O", 0.1643, 0.4024, 0.1325], ["O", 0.0763, 0.6538, 0.6101], ["O", 0.2905, 0.4751, 0.9127], ["O", 0.0163, 0.2314, 0.1025], ["Al", 0.7872, 0.7557, 0.7334], ["Al", 0.6806, 0.8301, 0.9288], ["In", 0.1551, 0.5574, 0.0269], ["Al", 0.4482, 0.4818, 0.8858], ["O", 0.4211, 0.48, 0.4827], ["Al", 0.1013, 0.9766, 0.3297], ["O", 0.1744, 0.9623, 0.1992], ["N", 0.748, 0.1476, 0.9249], ["In", 0.5963, 0.8147, 0.2219], ["O", 0.8487, 0.3734, 0.1658], ["O", 0.2696, 0.6283, 0.1456], ["In", 0.1336, 0.7036, 0.4397], ["In", 0.3656, 0.1917, 0.9189], ["Al", 0.3924, 0.5574, 0.6209], ["O", 0.6288, 0.503, 0.8405], ["O", 0.7899, 0.518, 0.3621], ["Al", 0.4156, 0.9723, 0.6687], ["O", 0.9625, 0.691, 0.3816], ["O", 0.4272, 0.875, 0.1803]]}, "structure_after_r2scan": {"lattice_angstrom": [[11.522, -0.008, 0.13], [-0.008, 11.549, -0.009], [0.13, -0.009, 11.682]], "sites_fractional": [["N", 0.2177, 0.08, 0.9085], ["O", 0.7719, 0.7799, 0.2718], ["N", 0.9684, 0.982, 0.9936], ["O", 0.1121, 0.1213, 0.3801], ["N", 0.8305, 0.4072, 0.9275], ["O", 0.5749, 0.9485, 0.3403], ["O", 0.4107, 0.1079, 0.7267], ["In", 0.8799, 0.6368, 0.2131], ["In", 0.0436, 0.8129, 0.9697], ["In", 0.3972, 0.0561, 0.1771], ["O", 0.9787, 0.7711, 0.1346], ["N", 0.6924, 0.8983, 0.0742], ["O", 0.4396, 0.5898, 0.7615], ["O", 0.6319, 0.7023, 0.7008], ["Al", 0.2558, 0.1757, 0.412], ["O", 0.1012, 0.8889, 0.4575], ["In", 0.644, 0.1147, 0.3632], ["Al", 0.381, 0.2423, 0.6614], ["In", 0.899, 0.2433, 0.9696], ["In", 0.5992, 0.5174, 0.3977], ["O", 0.7831, 0.0086, 0.4559], ["In", 0.1197, 0.0864, 0.064], ["In", 0.8547, 0.6035, 0.5144], ["Al", 0.0642, 0.7449, 0.7376], ["In", 0.4338, 0.5609, 0.1627], ["In", 0.9235, 0.1233, 0.4137], ["Al", 0.2834, 0.4056, 0.4565], ["O", 0.9732, 0.3581, 0.3291], ["O", 0.2953, 0.7791, 0.361], ["Al", 0.2187, 0.4262, 0.7856], ["Al", 0.5019, 0.7329, 0.7776], ["Al", 0.1606, 0.9429, 0.592], ["O", 0.2251, 0.8203, 0.0006], ["O", 0.9285, 0.2466, 0.5426], ["In", 0.9258, 0.5388, 0.8525], ["In", 0.3351, 0.932, 0.9172], ["Al", 0.7624, 0.4402, 0.0663], ["O", 0.1432, 0.3855, 0.5199], ["O", 0.7173, 0.583, 0.0912], ["N", 0.5069, 0.6465, 0.3049], ["In", 0.2656, 0.8016, 0.1738], ["O", 0.2796, 0.1877, 0.1202], ["Al", 0.8019, 0.3615, 0.3082], ["N", 0.4533, 0.0498, 0.9982], ["O", 0.1566, 0.8598, 0.7151], ["Al", 0.6741, 0.5546, 0.7037], ["O", 0.5533, 0.7477, 0.921], ["O", 0.3491, 0.0698, 0.351], ["O", 0.6417, 0.347, 0.0647], ["In", 0.1365, 0.1417, 0.7655], ["Al", 0.0053, 0.3589, 0.473], ["O", 0.4773, 0.329, 0.8966], ["Al", 0.8719, 0.2197, 0.6823], ["Al", 0.2778, 0.3232, 0.1873], ["O", 0.5611, 0.1585, 0.2018], ["O", 0.2576, 0.5019, 0.6577], ["O", 0.4992, 0.5542, 0.0032], ["O", 0.322, 0.2501, 0.5257], ["In", 0.8578, 0.849, 0.4136], ["O", 0.1054, 0.0802, 0.6108], ["O", 0.07, 0.4433, 0.7619], ["Al", 0.627, 0.3196, 0.6045], ["In", 0.4174, 0.9137, 0.4236], ["O", 0.7406, 0.2996, 0.703], ["O", 0.7646, 0.7006, 0.8996], ["O", 0.6585, 0.4762, 0.5705], ["O", 0.8235, 0.5957, 0.7075], ["Al", 0.0116, 0.3787, 0.174], ["Al", 0.0979, 0.5, 0.6205], ["O", 0.6274, 0.1871, 0.5275], ["O", 0.6355, 0.3647, 0.3062], ["O", 0.4928, 0.3421, 0.6683], ["O", 0.9941, 0.5287, 0.1214], ["O", 0.8338, 0.0719, 0.6801], ["In", 0.6637, 0.3132, 0.8763], ["O", 0.7161, 0.8978, 0.7979], ["O", 0.406, 0.6939, 0.5474], ["Al", 0.5608, 0.3125, 0.1854], ["O", 0.3103, 0.9556, 0.5627], ["In", 0.629, 0.0689, 0.0337], ["O", 0.9574, 0.4738, 0.5558], ["O", 0.4223, 0.3789, 0.1789], ["In", 0.6852, 0.019, 0.6114], ["O", 0.2622, 0.3105, 0.3352], ["O", 0.2428, 0.5614, 0.4067], ["O", 0.8056, 0.7707, 0.5652], ["In", 0.865, 0.9112, 0.139], ["O", 0.5353, 0.9431, 0.5773], ["In", 0.8645, 0.0039, 0.8419], ["O", 0.7955, 0.208, 0.3272], ["O", 0.9686, 0.2063, 0.7997], ["Al", 0.3744, 0.6478, 0.4079], ["O", 0.417, 0.8596, 0.7718], ["Al", 0.6402, 0.6125, 0.9577], ["O", 0.2637, 0.2821, 0.762], ["O", 0.9282, 0.8165, 0.7636], ["N", 0.0677, 0.6552, 0.8801], ["O", 0.9505, 0.9723, 0.2975], ["O", 0.1651, 0.4026, 0.1338], ["O", 0.0798, 0.6555, 0.6115], ["O", 0.2873, 0.4742, 0.9081], ["O", 0.0151, 0.2335, 0.0997], ["Al", 0.7865, 0.7576, 0.7306], ["Al", 0.6828, 0.8285, 0.9312], ["In", 0.1564, 0.5583, 0.0248], ["Al", 0.4472, 0.4812, 0.882], ["O", 0.4233, 0.4805, 0.4824], ["Al", 0.1027, 0.9776, 0.3299], ["O", 0.1773, 0.9629, 0.1991], ["N", 0.749, 0.1468, 0.9241], ["In", 0.5967, 0.8106, 0.2207], ["O", 0.8476, 0.3763, 0.1664], ["O", 0.269, 0.6265, 0.1444], ["In", 0.1324, 0.7043, 0.4406], ["In", 0.3648, 0.1934, 0.923], ["Al", 0.3926, 0.5615, 0.6191], ["O", 0.6258, 0.5026, 0.8391], ["O", 0.7886, 0.5177, 0.3615], ["Al", 0.4163, 0.9696, 0.6672], ["O", 0.9626, 0.691, 0.3818], ["O", 0.4284, 0.8732, 0.1794]]}, "notes_on_the_results": {"known_limit": "Against 12 measured cases on GaN and SiC, ten of this method's conduction edges were within about 0.8 eV, as often high as low. MgO's was about 3 eV too low, and that of an oxide of Al and Ti 1.5 eV too high. So a change in the barrier for electrons between insulators was no better than predicting none. "}, "run_times": ["r²SCAN and HSE06 on the channel's crystal in our DFT code (4 atoms): 11 s on 16 vCPUs (Intel Xeon).", "melt, quench and vibrations of the glass with PET-MAD, 6 runs (121 atoms): 1,070 to 2,894 s each on 4 vCPUs (AMD EPYC, Intel Xeon).", "r²SCAN relaxation of the glass in our DFT code, 6 runs (121 atoms): 257 to 461 s each on 16 vCPUs (Intel Xeon).", "levels of the glass in our DFT code, once with HSE06 and twice with dielectric-dependent PBE0, 6 runs (121 atoms): 355 to 848 s each on 16 vCPUs (Intel Xeon).", "melt and quench of the insulator on the channel with PET-MAD, 10 runs (303 atoms): 591 to 1,480 s each on 16 vCPUs (AMD EPYC, Intel Xeon).", "r²SCAN relaxation of the stack in our DFT code, 10 runs (393 atoms): 342 to 1,116 s each on 16 vCPUs (Intel Xeon)."]}